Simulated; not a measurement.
{"formula": "PtGeSi", "space_group": "P2_1/c", "property": "relaxed structure and formation energy", "method": {"name": "r²SCAN", "program": "dft", "known_error": "On alloys and other crystals with few anions or none in our tests, it missed measured formation enthalpies by 0.05 eV per atom and volumes by 1.5% on average. Its competing phases and elements may have used any of our builds. Put on one zero, their energies agreed within 0.13 meV per atom in nine of ten, but about one magnetic run in fifty ended in another state."}, "notes": ["A learned potential took the relaxation's first steps, and DFT finished it. No distortion of lower symmetry was looked for, except any that an order of spins or orbitals brings, so the crystal may be unstable against one.", "The values with spin–orbit coupling rest on a further run, with no atom moved. All the others leave it out.", "The hull is built from a list of measured and predicted phases of these elements, in the same method. Most of those were relaxed by a learned potential and then loosely by DFT, which in a few left the potential's cell as it was.", "In our tests the cohesive energies of 22 transition metals missed by 0.4 eV per atom on average, and a compound carries its elements' errors in proportion.", "The states at the Fermi level are averaged over about 0.1 eV.", "The formation energy is relative to fcc Pt, diamond Ge and diamond Si.", "Our list of phases has no other structure of this formula, so none was compared."], "values": {"formation_energy_eV_per_atom": -0.368, "energy_above_hull_meV_per_atom": 92, "cohesive_energy_eV_per_atom": 5.11, "band_gap_eV": 0.0, "states_at_fermi_level_per_eV_per_atom": 0.38, "unenhanced_sommerfeld_coefficient_mJ_per_K2_per_mol_of_atoms": 0.9, "density_g_per_cm3": 9.28, "volume_Å3_per_atom": 17.65, "magnetic_order": "none", "formation_energy_with_spin_orbit_eV_per_atom": -0.363, "band_gap_with_spin_orbit_eV": 0.0, "states_at_fermi_level_with_spin_orbit_per_eV_per_atom": 0.37, "dimensions_of_bonding": 3, "is_polar": false, "nearest_neighbours_Å": {"Pt–Si": 2.38, "Ge–Si": 2.45}, "neighbours": {"Pt": "3 Si (1 at 2.38, 1 at 2.39 and 1 at 2.42 Å), 3 Ge (1 at 2.51, 1 at 2.57 and 1 at 2.59 Å) and 1 Pt at 2.88 Å", "Ge": "1 Si at 2.45 Å and 3 Pt (1 at 2.51, 1 at 2.57 and 1 at 2.59 Å)", "Si": "3 Pt (1 at 2.38, 1 at 2.39 and 1 at 2.42 Å) and 1 Ge at 2.45 Å"}, "shortest_distances_of_other_pairs_Å": {"Ge–Ge": 3.24, "Si–Si": 3.42}, "lowest_mixture_of_other_formulas": [{"formula": "PtSi", "space_group": "Pnma", "share_of_atoms": 0.667, "formation_energy_eV_per_atom": -0.69, "structure_is_from": "the Materials Project"}, {"formula": "Ge", "share_of_atoms": 0.333}], "energy_above_that_mixture_meV_per_atom": 92}, "structure": {"cell": {"a": 6.161, "b": 6.051, "c": 6.183, "beta": 113.25}, "sites": [["Pt", "4e", 0.2196, 0.0078, 0.2034], ["Ge", "4e", 0.3523, 0.6176, 0.1342], ["Si", "4e", 0.1565, 0.1293, 0.8152]], "relaxed_in": "r²SCAN", "before_relaxation": {"source": "a calculated one from the Alexandria database", "space_group": "P2_1/c", "cell": {"a": 6.196, "b": 6.125, "c": 6.203, "beta": 113.37}, "sites": [["Pt", "4e", 0.2197, 0.0077, 0.2042], ["Ge", "4e", 0.3521, 0.6202, 0.137], ["Si", "4e", 0.1569, 0.131, 0.8147]]}}, "notes_on_the_results": {"notes": ["No lower state came from starting with parallel spins."]}, "run_times": {"relaxation_and_ground_state": ["The learned potential PET-MAD, first guess at the structure, which DFT may not use (12 atoms): 10 s on 4 vCPUs (Intel Xeon).", "r²SCAN single point, 2 runs (12 atoms): 11 s (144 k-points, light settings) and 14 s (48 k-points, spin-polarised) on 4 vCPUs (AMD EPYC).", "r²SCAN single point, 3 runs (12 atoms): from 8 s (144 k-points, spin-polarised, light settings) to 11 s (448 k-points) on 16 vCPUs, summing to 28 s.", "r²SCAN relaxation (12 atoms, 180 k-points, 8 steps): 15 s on 16 vCPUs (AMD EPYC).", "r²SCAN single point with band energies (12 atoms, 240 k-points, bands at 316 k-points): 14 s on 16 vCPUs (AMD EPYC).", "r²SCAN single point with density of states (12 atoms, 96 k-points, 768-point k-mesh for the density of states): 9 s on 16 vCPUs (AMD EPYC).", "r²SCAN+SOC single point with density of states (12 atoms, 96 k-points, 768-point k-mesh for the density of states): 37 s on 16 vCPUs (AMD EPYC).", "Together these used 30 vCPU-minutes."]}}